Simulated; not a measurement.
{"material": "Fm-3m Au(111) on P6₃/mmc La(0001)", "family": "joints between two conductors", "design": {"substrate": "La", "film": "Au", "fit": 1}, "method": "One abrupt interface between two stoichiometric slabs in vacuum, at 0 K, with the film strained to the substrate. Indices are on the axes of each space group's standard setting. Each crystal was relaxed beforehand in r²SCAN+rVV10 in VASP. The learned potential PET-MAD ranked its faces and endings, and with D3 chose the arrangement, and but for magnetic metals and some other magnets set the film's thinning and inner displacements and each slab's far face, which DFT holds as they are. r²SCAN+rVV10 in our DFT code (PAW, 480 eV, dipole correction) relaxed up to 6 Å on each side of the interface, and the same atoms of each slab alone, for up to three pairs of endings. The values are those of the pair with the highest work of separation less the cost of its two cuts, which is the potential's less what the bare slabs gain in DFT.", "check_against_measurements": {"summary": "The works were compared with published values for 30 pairs. The 6 pairs of solid elements, whose values rest on estimated surface energies, were 0.27 J/m² off (root mean square), but the 24 of a metal on a carbide, nitride or boride, mostly measured as liquid drops and then raised by 28% (the median by which the solid metals' calculated surface energies exceed their liquids' measured surface tensions), were 1.3 J/m² too high on average, and their differences hardly beat predicting none (1.15 against 1.26 J/m²). The work functions of 41 faces, nearly all of elements, were 0.31 eV off, and 0.11 eV too low on average. Works between other compounds, and the distance, are unchecked. About a fifth of the library was added after this comparison: most of its magnets, ordered alloys and semimetals, every crystal of over 24 atoms, and those with Pr, Nd or a noble gas.", "properties": {"work of separation": {"bar": "missed, with an error in a change of 1.18 J/m², against a bar of 0.45 and 1.44 for predicting no change", "least_change_taken_as_resolved": "1.45 J/m²"}, "contact potential": {"bar": "missed, with an error in a change of 0.41 eV, against a bar of 0.30 and 0.82 for predicting no change", "least_change_taken_as_resolved": "0.45 eV"}}}, "warnings": ["Nothing tests how far the two crystals would react in time, or whether this interface could be grown. Other faces, endings or oxygen contents can give very different values."], "caution": "Some of these results are doubtful; see the notes after them.", "substrate": {"formula": "La", "space_group": "P6_3/mmc", "lattice_lengths_A": [3.75, 3.75, 11.956], "face": "(0001)", "cells_in_the_ending": 1, "outer_planes_before_relaxing": "La, La at 3.0 Å", "bare_work_function_eV": 3.4}, "film": {"formula": "Au", "space_group": "Fm-3m", "lattice_lengths_A": [4.112, 4.112, 4.112], "face": "(111)", "cells_in_the_ending": 1, "outer_planes_before_relaxing": "Au, Au at 2.4 Å", "note": "The lattice lengths are the unstrained crystal's, and the bare levels the strained film's.", "bare_work_function_eV": 5.28}, "fit": "12 cells of Au(111) on 7 of La(0001), with [1-21] along [5-4-10], in 85.3 Å² and 88 atoms; the film is strained by −1.5% and −1.5% in the plane and +2.1% along its normal", "values": {"work_of_separation_J_per_m2": 2.98, "shortest_distance_across_A": 2.96, "contact_potential_eV": 1.88}, "standard_errors": {}, "definitions": {"work_of_separation_J_per_m2": "The energy to part the interface into two relaxed slabs, with the film still strained.", "shortest_distance_across_A": "The shortest distance between an atom of the substrate and one of the film.", "contact_potential_eV": "The film's work function less the substrate's, on the bare faces that join."}, "search": ["the learned potential PET-MAD, with D3's dispersion, relaxed 32 placings, and has a work of separation of 2.65 J/m² for this one", "La ends, before relaxing and in one cell of its face, in La, La at 3.0 Å"], "other_endings": [], "bonding": "shortest distance across 2.96 Å (Au–La, the film's atom first); contacts within 1.17 times their covalent radii and 0.7 Å of both atoms' shortest: Au–La 30.5 per nm² at 2.96–3.75 Å", "structure": {"cell_A": [[-1.875, 9.743, 0.0], [-7.501, -6.496, 0.0], [0.0, 0.0, 34.56]], "symbols": "La La La La La La La La La La La La La La La La La La La La La La La La La La La La Au Au Au Au Au Au Au Au Au Au Au Au Au Au Au Au Au Au Au Au Au Au Au Au Au Au Au Au Au Au Au Au Au Au Au Au Au Au Au Au Au Au Au Au Au Au Au Au Au Au Au Au Au Au Au Au Au Au Au Au", "substrate_atoms": 28, "positions_from_the_learned_potential_A": [[-5.62, -1.09, 6.78], [-5.61, -3.26, 9.55], [-5.32, -1.15, 12.55], [-8.2, -2.69, 15.15], [-7.5, 2.16, 6.78], [-7.49, -0.01, 9.55], [-7.24, 2.09, 12.46], [-2.6, 6.99, 15.48], [-3.75, 2.16, 6.78], [-3.74, -0.01, 9.55], [-3.45, 2.04, 12.52], [-6.44, 0.47, 15.15], [-5.62, 5.41, 6.78], [-5.61, 3.24, 9.55], [-5.34, 5.35, 12.52], [-8.24, 3.78, 15.28], [-7.5, -4.34, 6.78], [-9.36, 3.24, 9.55], [-7.21, -4.4, 12.59], [-2.62, 0.66, 15.28], [-1.87, 5.41, 6.78], [-1.86, 3.24, 9.55], [-1.62, 5.31, 12.48], [-4.52, 3.65, 15.23], [-1.87, -1.09, 6.78], [-3.74, 6.48, 9.55], [-1.59, -1.2, 12.64], [-4.53, -2.67, 15.46], [-2.72, -1.89, 27.78], [-3.03, -0.27, 25.29], [-1.47, -0.81, 22.87], [-2.77, -1.86, 20.58], [-3.22, -0.43, 17.99], [-6.47, -5.14, 27.78], [-6.78, -3.52, 25.29], [-5.22, -4.06, 22.87], [-6.47, -5.13, 20.3], [-6.73, -3.72, 17.67], [-1.78, 8.39, 27.78], [-0.22, 0.27, 25.29], [-8.04, 2.98, 22.87], [-1.71, 8.46, 20.5], [-0.53, 0.36, 17.83], [-2.72, 5.68, 27.78], [-3.03, 7.31, 25.29], [-1.47, 6.77, 22.87], [-2.68, 5.66, 20.48], [-3.05, 7.47, 18.33], [-5.53, 5.14, 27.78], [-3.97, -2.98, 25.29], [-4.29, 6.23, 22.87], [-5.52, 5.05, 20.53], [-3.95, -3.1, 18.29], [-6.47, 2.44, 27.78], [-6.78, 4.06, 25.29], [-5.22, 3.52, 22.87], [-6.46, 2.42, 20.28], [-6.5, 4.03, 17.8], [-7.41, -0.27, 27.78], [-7.72, 1.36, 25.29], [-6.16, 0.82, 22.87], [-7.41, -0.25, 20.32], [-7.82, 1.61, 17.66], [-3.66, 2.98, 27.78], [-3.97, 4.6, 25.29], [-2.41, 4.06, 22.87], [-3.65, 2.96, 20.3], [-3.79, 4.81, 17.9], [-4.59, 0.27, 27.78], [-4.91, 1.9, 25.29], [-3.35, 1.36, 22.87], [-4.64, 0.29, 20.39], [-4.9, 1.74, 17.67], [-5.53, -2.44, 27.78], [-5.84, -0.81, 25.29], [-4.29, -1.35, 22.87], [-5.61, -2.44, 20.45], [-5.91, -1.01, 17.81], [-0.84, 3.52, 27.78], [-1.16, 5.14, 25.29], [-7.1, -1.89, 22.87], [-0.85, 3.51, 20.27], [-1.1, 5.36, 17.76], [-1.78, 0.81, 27.78], [-2.09, 2.44, 25.29], [-0.54, 1.9, 22.87], [-1.8, 0.85, 20.39], [-2.17, 2.62, 17.71]], "relaxed_positions_A": [[-5.62, -1.09, 6.78], [-5.61, -3.26, 9.55], [-5.64, -1.21, 12.61], [-7.6, -2.11, 15.52], [-7.5, 2.16, 6.78], [-7.49, -0.01, 9.55], [-7.54, 2.06, 12.58], [-1.92, 7.67, 15.52], [-3.75, 2.16, 6.78], [-3.74, -0.01, 9.55], [-3.78, 2.06, 12.55], [-5.7, 1.11, 15.49], [-5.62, 5.41, 6.78], [-5.61, 3.24, 9.55], [-5.65, 5.32, 12.69], [-7.65, 4.36, 15.56], [-7.5, -4.34, 6.78], [-9.36, 3.24, 9.55], [-7.49, -4.43, 12.6], [-1.96, 1.16, 15.43], [-1.87, 5.41, 6.78], [-1.86, 3.24, 9.55], [-1.93, 5.3, 12.62], [-3.83, 4.32, 15.62], [-1.87, -1.09, 6.78], [-3.74, 6.48, 9.55], [-1.91, -1.21, 12.64], [-3.84, -2.05, 15.63], [-2.52, -1.62, 28.01], [-2.83, 0.0, 25.52], [-1.27, -0.54, 23.1], [-2.57, -1.54, 20.74], [-3.17, -0.01, 18.01], [-6.27, -4.87, 28.01], [-6.58, -3.25, 25.52], [-5.02, -3.79, 23.1], [-6.34, -4.85, 20.66], [-6.62, -3.5, 18.05], [-1.58, 8.66, 28.01], [-0.02, 0.54, 25.52], [-7.83, 3.25, 23.1], [-1.61, 8.73, 20.58], [-0.27, 0.48, 17.94], [-2.52, 5.95, 28.01], [-2.83, 7.58, 25.52], [-1.27, 7.04, 23.1], [-2.5, 6.04, 20.76], [-3.18, 7.72, 18.22], [-5.33, 5.41, 28.01], [-3.77, -2.71, 25.52], [-4.08, 6.5, 23.1], [-5.38, 5.42, 20.82], [-3.98, -2.79, 18.49], [-6.27, 2.71, 28.01], [-6.58, 4.33, 25.52], [-5.02, 3.79, 23.1], [-6.31, 2.69, 20.68], [-6.47, 4.28, 18.31], [-7.2, -0.0, 28.01], [-7.52, 1.62, 25.52], [-5.96, 1.08, 23.1], [-7.25, 0.04, 20.56], [-7.47, 1.76, 17.99], [-3.45, 3.25, 28.01], [-3.77, 4.87, 25.52], [-2.21, 4.33, 23.1], [-3.46, 3.23, 20.69], [-3.78, 5.04, 18.49], [-4.39, 0.54, 28.01], [-4.7, 2.17, 25.52], [-3.15, 1.63, 23.1], [-4.45, 0.56, 20.59], [-4.59, 2.29, 18.09], [-5.33, -2.17, 28.01], [-5.64, -0.54, 25.52], [-4.08, -1.08, 23.1], [-5.45, -2.11, 20.74], [-5.88, -0.72, 18.01], [-0.64, 3.79, 28.01], [-0.95, 5.41, 25.52], [-6.9, -1.62, 23.1], [-0.7, 3.81, 20.56], [-1.14, 5.75, 18.05], [-1.58, 1.08, 28.01], [-1.89, 2.71, 25.52], [-0.33, 2.17, 23.1], [-1.61, 1.12, 20.54], [-1.87, 2.96, 17.95]], "largest_force_eV_per_A": 0.05}, "notes_on_the_results": {"warnings": ["The joined cell has rearranged, moving an atom of La in La by 2.3 Å, and another search could end elsewhere.", "Alone, the slab of La has rearranged, moving an atom of La by 2.1 Å, much as in the joined cell. Its bare levels are that slab's, and the work is measured against it."]}, "run_times": ["structure search with the learned potential PET-MAD and D3 (88 atoms): 247 s on 16 vCPUs (Intel Xeon).", "r²SCAN+rVV10 relaxation of a slab in our DFT code, 3 runs (60 to 88 atoms): 84 to 589 s each on 16 vCPUs (AMD EPYC).", "r²SCAN+rVV10 single point of a slab in our DFT code, 2 runs (60 to 88 atoms): 69 to 259 s each on 16 vCPUs (AMD EPYC).", "r²SCAN+rVV10 relaxation of a slab in our DFT code (28 atoms): 83 s on 16 vCPUs (AMD EPYC).", "r²SCAN+rVV10 single point of a slab in our DFT code (28 atoms): 89 s on 16 vCPUs (AMD EPYC)."]}